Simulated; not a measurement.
{"formula": "CdSiAs2", "space_group": "I-42d", "property": "relaxed structure and ground state", "method": {"name": "optB88-vdW", "program": "VASP 6.6.1", "in_general": "The crystal is relaxed with density functional theory in VASP, a plane-wave PAW code, using optB88-vdW, a nonlocal van der Waals functional, with spin. DFT starts from a learned potential's guess (PET-MAD or PET-OMat) where that lies near the starting structure, and from the starting structure too where the guess goes far. A few collinear magnetic orders are tried wherever a moment survives, and the relaxation keeps the starting symmetry unless such an order lowers it. All this is at 0 K, for perfectly ordered crystals, without zero-point energy, spin–orbit coupling or a Hubbard U. VASP gives the energies, forces and stresses, and our own optimiser moves the atoms and the cell, with the stress corrected for the finite cutoff."}, "values": {"volume_Å3_per_atom": 24.54, "density_g_per_cm3": 4.91, "formation_energy_eV_per_atom": -0.114, "band_gap_eV": 0.34, "least_direct_gap_eV": 0.34, "magnetic_order": "none"}, "structure": {"cell": {"a": 5.959, "c": 11.055}, "sites": [["Cd", "4a", 0, 0, 0], ["Si", "4b", 0, 0, 0.5], ["As", "8d", 0.2886, 0.25, 0.125]], "relaxed_in": "optB88-vdW", "starting_structure": "a calculated one from the Materials Project", "before_relaxation": {"space_group": "I-42d", "cell": {"a": 5.915, "c": 10.983}, "sites": [["Cd", "4a", 0, 0, 0], ["Si", "4b", 0, 0, 0.5], ["As", "8d", 0.2907, 0.25, 0.125]]}}, "notes_on_the_results": {"notes": ["Relaxed CdSiAs₂: space group I-42d, 8 atoms in the primitive cell, 24.54 Å³ per atom, 4.91 g/cm³", "Neighbours: Cd has 4 As at 2.66 Å [CdAs₄ tetrahedron, angles 106 to 117°]. Si has 4 As at 2.39 Å [SiAs₄ tetrahedron]. As has 2 Si at 2.39 Å (116° apart) and 2 Cd at 2.66 Å.", "Formation energy: −0.114 eV per atom, from hcp Cd (space group P6_3/mmc), Si (space group Fd-3m) and grey As (space group R-3m).", "Magnetism: no moments survive from a start with parallel spins.", "Band gap (optB88-vdW): 0.34 eV, direct, at Γ."]}, "run_times": {"this_calculation": ["VASP, optB88-vdW single point, 3 runs (8 atoms): from 35 s (5×5×5 k-mesh) to 58 s (128 k-points) on 16 vCPUs, summing to 2.5 min.", "The learned potential PET-OMat, finite-difference Hessian to precondition DFT's relaxation (8 atoms): 11 s on 4 vCPUs (AMD EPYC).", "VASP, optB88-vdW relaxation (8 atoms, 75 k-points, 3 steps): 73 s on 16 vCPUs (Intel Xeon).", "VASP, optB88-vdW single point with band energies (8 atoms, 5×5×5 k-mesh, bands at 76 k-points): 81 s on 16 vCPUs (Intel Xeon).", "Together these used 82 vCPU-minutes."]}}